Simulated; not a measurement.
{"formula": "CaAlF5", "space_group": "Immm", "property": "refractive index and optical absorption", "method": {"name": "r²SCAN by independent particles, moved to HSE06's gap, without excitons, local fields, phonons or spin–orbit coupling", "program": "dft", "known_error": "In our tests on 54 crystals with direct gaps over 1.2 eV, it missed the refractive index measured below the gap by 3% on average, while Abbe numbers were about a quarter too high, and absorption near the edge was often only half the measured."}, "notes": ["The onsets rest on HSE06's gap, which is too narrow in such halides, and leave out excitons, which lower a real edge and so take back part of that error. In our tests on five, that gap lay from 1.5 eV under the measured edge of absorption to 0.3 above it.", "The remaining notes are on the crystal's structure and ground state.", "The gap of a halide in r²SCAN is typically 25 to 35% too narrow, by our tests."], "values": {"refractive_index_at_long_wavelengths": 1.37, "electronic_permittivity": 1.89, "refractive_index_at_589_nm": 1.38, "refractive_index_at_589_nm_by_polarisation": {"along a": 1.38, "along b": 1.37, "along c": 1.38}, "birefringence_at_long_wavelengths": 0.011, "birefringence_at_589_nm": 0.011, "abbe_number": 120, "onset_of_direct_absorption_at_1_per_μm_eV": 9.85, "onset_above_band_gap_eV": 0.39, "onset_of_direct_absorption_at_10_per_μm_eV": 10.86, "direct_absorption_at_589_nm_per_μm": 0, "efficiency_of_an_ideal_solar_cell_0.5_μm_thick_by_direct_absorption_percent": 0.0}, "structure": {"cell": {"a": 3.684, "b": 6.4, "c": 7.917}, "sites": [["Ca", "2a", 0, 0, 0], ["Al", "2c", 0.5, 0.5, 0], ["F", "2d", 0.5, 0, 0.5], ["F", "4h", 0, 0.2843, 0.5], ["F", "4i", 0, 0, 0.2771]], "relaxed_in": "r²SCAN", "starting_structure": "a calculated one from the Alexandria database"}, "ground_state": {"method": "r²SCAN", "program": "dft", "energy_above_hull_meV_per_atom": 16, "magnetic_order": "none"}, "notes_on_the_results": {"notes": ["Every transition is moved up by 1.45 eV, which makes the least direct gap 9.52 eV, as in HSE06. The band gap in HSE06 is 9.46 eV, and without phonons nothing is absorbed between the two.", "The transition across r²SCAN's least direct gap, at Γ, is forbidden or nearly so: its Kane energy 2|p|²/m is under 0.01 eV. The first transition at that point whose mean Kane energy is 1 eV or more lies 0.31 eV higher.", "Direct absorption that is under 1 per μm, but can still matter in a thick piece, begins at the least direct gap of 9.52 eV.", "Some polarisation reaches 1 per μm at 9.83 eV, and at 10.25 eV all of them do, a spread of 0.41 eV. By axis, it is first reached at 9.83 eV along a, 9.84 eV along b and 10.25 eV along c.", "Up to 17 eV, the mean ε₂, smoothed by 0.1 eV, has peaks of 1.5 at 12.2 eV, 1.7 at 13.2 eV, 1.8 at 14.6 eV and 1.7 at 15.1 eV.", "The remaining notes are on the crystal's structure and ground state.", "Another structure of this formula, a measured one (COD 1000300) in space group C2/c, lies 11 meV per atom below the crystal."]}, "run_times": {"this_property": ["HSE06 single point with band energies (7 atoms, 75 k-points, bands at 5 k-points): 8 s on 16 vCPUs (AMD EPYC).", "r²SCAN single point with independent-particle optics (7 atoms, 192 k-points, 96-point k-mesh for the optics, 55 bands, k·p interpolation between the k-points): 31 s on 4 vCPUs (AMD EPYC).", "r²SCAN single point with independent-particle optics (7 atoms, 192 k-points, 1 k-point for the optics, 23 empty bands): 7 s on 4 vCPUs (AMD EPYC).", "Together these used 4.7 vCPU-minutes."]}}